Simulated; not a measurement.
{"formula": "K3AlO3", "space_group": "C2/m", "property": "effective masses", "method": {"name": "r²SCAN without spin–orbit coupling or phonons, as the bare bands' conductivity masses, averaged over each edge's carriers at 300 K", "program": "The DFT code and BoltzTraP2 26.3.1", "known_error": "We have no test on bands as narrow as its holes', whose masses depend strongly on the functional, and whose real carriers often hop as small polarons, while in our tests the electrons' masses of 12 semiconductors were 8% off HSE06's."}, "notes": ["A carrier's mass is the harmonic mean over directions.", "The distance to the next band is the least at one k-point, among the states within 0.1 eV of the edge.", "A density-of-states mass gives the effective density of states at 300 K, and can lie under the conductivity mass where a band isn't parabolic.", "Coordinates of k are in the reciprocal axes of the conventional cell.", "The remaining notes are on the crystal's structure and ground state.", "The gap in r²SCAN is typically 20 to 30% too narrow, by our tests."], "caution": "The crystal's structure or ground state is in some doubt; see the notes after the results.", "structure": {"cell": {"a": 6.977, "b": 10.969, "c": 6.433, "beta": 102.7}, "sites": [["K", "4g", 0, 0.1952, 0], ["K", "4h", 0, 0.2659, 0.5], ["K", "4i", 0.3718, 0, 0.1472], ["Al", "4i", 0.1623, 0, 0.6455], ["O", "4i", 0.0993, 0, 0.3541], ["O", "8j", 0.2171, 0.3687, 0.2378]], "relaxed_in": "r²SCAN", "starting_structure": "a calculated one from the Materials Project"}, "values": {"electron_mass_mₑ": 0.47, "electron_masses_by_direction_mₑ": {"at 15° from [101]": 0.45, "along b": 0.47, "at 11° from [10−1]": 0.49}, "electron_density_of_states_mass_mₑ": 0.46, "effective_density_of_conduction_states_at_300_K_per_cm3": 7.9e+18, "conduction_bottom_at": "Γ", "distance_to_the_next_conduction_band_eV": 2.44, "hole_mass_mₑ": 18, "hole_masses_by_direction_mₑ": {"at 4° from [101]": 11, "at 8° from [10−1]": 27, "along b": 28}, "hole_density_of_states_mass_mₑ": 14, "effective_density_of_valence_states_at_300_K_per_cm3": 1.3e+21, "valence_top_at": "zone-boundary point k = (0, 1, 0.5)", "distance_to_the_next_valence_band_eV": 0.01}, "ground_state": {"method": "r²SCAN", "program": "dft", "energy_above_hull_meV_per_atom": 0, "magnetic_order": "none"}, "notes_on_the_results": {"notes": ["The remaining notes are on the crystal's structure and ground state.", "Learned potentials relaxed some other structures of this formula and put them higher, and DFT didn't calculate them, so one may still be lower."]}, "run_times": {"this_property": ["r²SCAN single point with band energies, 5 runs (14 atoms, 48 k-points): from 7 s (bands at 137 k-points) to 14 s (bands at 320 k-points) on 16 vCPUs (AMD EPYC), summing to 47 s.", "r²SCAN single point with band energies (14 atoms, 48 k-points, bands at 5 k-points): 6 s on 4 vCPUs (AMD EPYC).", "BoltzTraP2, band interpolation and Boltzmann transport (14 atoms, 6 bands, 399 irreducible k-points): 19 s on 4 vCPUs (Intel Xeon).", "Together these used 14 vCPU-minutes."]}}